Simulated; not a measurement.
{"film": "amorphous InGaZnO₄", "guest": "Mn", "method": "Plane-wave PAW DFT in our DFT code, at Γ, in fixed periodic cells with one added atom of the guest. Many starts were proposed by a learned potential, and r²SCAN found every structure here, with a cutoff of 330 eV, coarse grids and a held total spin. Energies are single points at those structures, with a free spin and the program's search for lower electronic states, in r²SCAN, r²SCAN+rVV10 and PBEsol at 570 eV, and in HSE06 and DD-PBE0 at 510 eV. (The cutoffs are smooth, and the program's warnings quote their upper ends, 10% higher.) Another method may prefer another site, spin or path than r²SCAN's. DD-PBE0 is PBE0 with 1/ε∞ of exact exchange, here 0.25. A full shell with a wide gap was tested for a magnetic state only in r²SCAN. There is no spin–orbit coupling, and no thermal or zero-point term. A cell's highest filled and lowest empty Kohn–Sham levels are given where they lie at the guest, shifted for its images, which can put them outside the gap.", "cells": "The film is modelled by 6 periodic cells, with no surface, which were chosen from 8 for a low energy and a wide gap. First the learned potential PET-MAD-S 1.6 quenched them from the melt at a median rate of about 60 K/ps, with springs to keep hot anions from pairing. r²SCAN, in an earlier build of our DFT code, then aged each by keeping whichever of over 100 local disturbances lowered it, and r²SCAN+rVV10 relaxed it to zero stress. This record uses 3 of them.", "check_against_measurements": "We found no measured energy of solution or charge level to check these against. Ten ions' bonds in silica, two silicate glasses and As₂Se₃ were a mean of 3.7% from those in X-ray absorption, and mostly too long, which missed our mark of 3%. The measured ions have compensating charges nearby, which these lack, and six are in a glass of another composition.", "known_errors": "Cells scatter by a median 0.14 eV, and in 10 trials another seed's first search moved the stablest energy by a mean of 0.15 eV (each about 6% of a typical one), and at worst by 0.65 eV. In cells four times as large, 9 energies at charge +1 moved by a mean of 0.02 eV (about 1%), 16 at +2 by 0.10 eV (2%), and 10 at higher charges by 0.25 eV (5%), and at worst by 0.53 eV. About a tenth of charged sites have a potential that is centred away from the guest, and can be further off. VASP's r²SCAN, at the same structures, differed from 21 energies of solution by a mean of 0.04 eV (1.5%). A search twice as hard found a site over 0.1 eV lower for 16 of 81 charges, and ended that much higher for 3. Real films have rarer and deeper sites, and other defects, than a few small cells do, and their density may differ.", "film_alone": {"atoms_in_a_cell": {"Ga": 15, "In": 15, "O": 60, "Zn": 15}, "density_g_per_cm3": 6.12, "r²SCAN_permittivity_at_Γ_as_a_median_of_three_cells": {"static": 12.6, "optical": 3.97}, "gap_at_Γ_eV": {"r²SCAN": 1.51, "r²SCAN+rVV10": 1.47, "PBEsol": 0.96, "HSE06": 2.66, "DD-PBE0": 3.38}}, "definitions": "An energy of solution is that of moving one atom from its own crystal (Mn started in its antiferromagnetic tetragonal (γ) form, which in r²SCAN and r²SCAN+rVV10 slides to bcc, relaxed in each semilocal method on a dense mesh), or from the vacuum, to the lowest site found in a cell. Any electrons go to or from the middle of that method's gap. A real contact sets another Fermi level, and each eV higher adds the charge × 1 eV, so a negative energy needn't mean that the metal dissolves. A charge is the whole cell's, and needn't be the guest's oxidation state. Its images are corrected by Kumagai and Oba's scheme. Charges from 0 to +4 were tried. A learned potential relaxed over 100 starts in a cell, in its voids and its bonds, and at each charge r²SCAN relaxed the lowest few and some others. In cell 1 r²SCAN also started from low sites found there for Co and Cr. In cell 2 r²SCAN also started from low sites found there for Zr, Ni and Ti. In cell 3 r²SCAN also started from low sites found there for Ru, Rh and Cr. The guest replaces no atom, so a slow reaction with the film could end lower. A charge has values only if r²SCAN leaves no loose electron, hole or spin in the film in at least half of the cells, though the film's own bonds may take up or give a pair of electrons. A level under 0 or over the gap lies in a band. Two of the film's atoms count as bonded up to 0.33 Å over their covalent radii's sum, unless both are Si, Ge, B or P and they share two or more N, O or C neighbours. A bond is listed as broken or made only if their distance also changes by over 0.5 Å, and a metal's contacts with metals, Si or Ge aren't listed.", "stablest_charge_at_mid-gap": {"r²SCAN": "+3", "r²SCAN+rVV10": "+3", "PBEsol": "+4", "HSE06": "+3", "DD-PBE0": "+3"}, "its_mean_energy_of_solution_eV": {"from_its_crystal": {"r²SCAN": -4.22, "r²SCAN+rVV10": -4.41, "PBEsol": -3.79}, "from_the_free_atom": {"r²SCAN": -7.45, "r²SCAN+rVV10": -7.87, "PBEsol": -8.34, "HSE06": -7.48, "DD-PBE0": -7.57}}, "references'_moments_μB": {"the_free_atom": 5.0, "an_atom_of_its_crystal": {"r²SCAN": 3.7, "r²SCAN+rVV10": 3.7, "PBEsol": 0.9}}, "mean_charge_levels_over_the_valence_edge_eV": {"r²SCAN": {"+4/+3": 0.45}, "r²SCAN+rVV10": {"+4/+3": 0.47}, "PBEsol": {"+4/+3": 0.68}, "HSE06": {"+4/+3": 0.66}, "DD-PBE0": {"+4/+3": 1.03}}, "methods_agree_on": {"the_stablest_charge": false, "the_sign_from_its_crystal": true, "the_sign_from_the_free_atom": true}, "by_charge": {"+3": {"mean_from_its_crystal_eV": {"r²SCAN": -4.22, "r²SCAN+rVV10": -4.41, "PBEsol": -3.59}, "mean_from_the_free_atom_eV": {"r²SCAN": -7.45, "r²SCAN+rVV10": -7.87, "PBEsol": -8.14, "HSE06": -7.48, "DD-PBE0": -7.57}, "r²SCAN_lowest_sites": {"cell 1": {"from_its_crystal_eV": -4.18, "charge_correction_in_that_eV": 1.14, "film's_bonds_changed": {"broken": {"Ga–O": 2, "Zn–O": 5}, "made": {"Ga–O": 2, "Zn–O": 3}}, "neighbours_Å": "O 1.91, O 1.95, O 1.97, O 1.99, O 2.18, O 2.61", "guest's_Bader_charge_e": 1.82, "cell's_moment_μB": 4.0, "guest's_Hirshfeld_moment_μB": 3.69, "highest_filled_level": {"over_the_film's_valence_edge_eV": -0.28, "share_on_the_guest": 0.51}, "atoms_within_3.6_Å_of_the_guest_xyz": "O 0.76 -1.31 -1.16; O -1.02 1.46 0.79; O -1.24 -1.41 0.61; O 1.51 1.12 -0.65; O -1.44 0.20 -1.63; O 1.33 0.53 2.18; Ga -0.47 -1.06 -2.84; In -2.92 -1.08 -0.77; In -0.34 -3.18 -0.42; Zn 3.23 0.46 0.01; Ga -1.41 1.88 -2.30; Zn 1.12 3.07 -0.44; In -0.04 2.28 2.47; O 0.47 0.52 -3.43; Ga -2.73 2.13 0.50; O -1.57 -2.41 -2.02; Ga 0.58 -0.66 3.42; O 3.22 -1.42 0.38; Ga 2.52 -2.20 -1.18; In 2.35 0.67 -2.64"}, "cell 2": {"from_its_crystal_eV": -4.4, "charge_correction_in_that_eV": 0.97, "film's_bonds_changed": {"broken": {"Ga–O": 1, "In–O": 1, "Zn–O": 6}, "made": {"In–O": 1, "Zn–O": 6}}, "neighbours_Å": "O 1.84, O 1.91, O 1.92, O 1.99, O 2.08", "guest's_Bader_charge_e": 1.76, "cell's_moment_μB": 4.0, "guest's_Hirshfeld_moment_μB": 3.59, "highest_filled_level": {"over_the_film's_valence_edge_eV": -0.16, "share_on_the_guest": 0.5}, "atoms_within_3.6_Å_of_the_guest_xyz": "O -0.07 0.08 -1.84; O 0.27 -1.88 0.23; O -0.39 1.88 -0.02; O -1.18 -0.17 1.59; O 1.47 0.19 1.45; In -1.13 1.79 2.08; In 0.69 -1.46 2.55; Zn -1.09 2.15 -1.86; Zn 1.62 -0.38 -2.56; Zn 1.81 -2.47 -0.83; Zn -1.80 -0.59 -2.57; Zn -1.29 -2.96 -0.32; Ga 1.23 3.03 0.17; O 3.03 -0.83 -1.22; In 3.36 0.41 0.50; O 2.71 2.11 -0.48; Ga -2.53 -1.36 2.03; O -2.84 0.87 -1.90"}, "cell 3": {"from_its_crystal_eV": -4.1, "charge_correction_in_that_eV": 0.94, "film's_bonds_changed": {"broken": {"Ga–O": 6, "In–O": 5, "Zn–O": 5}, "made": {"Ga–O": 2, "In–O": 4, "Zn–O": 6}}, "neighbours_Å": "O 1.93, O 1.93, O 1.95, O 1.99, O 2.10, O 2.62", "guest's_Bader_charge_e": 1.79, "cell's_moment_μB": 4.0, "guest's_Hirshfeld_moment_μB": 3.64, "highest_filled_level": {"over_the_film's_valence_edge_eV": -0.09, "share_on_the_guest": 0.49}, "atoms_within_3.6_Å_of_the_guest_xyz": "O 0.30 1.23 -1.46; O -0.32 -1.38 1.31; O 1.51 0.52 1.12; O -1.48 -0.79 -1.07; O -1.09 1.49 0.99; O 0.92 -2.02 -1.38; Zn -1.21 2.30 -0.72; Zn 0.60 2.26 1.69; In -0.85 -2.82 -0.31; In -0.68 -0.45 -3.04; In 1.39 -1.30 2.51; Ga 3.22 -0.06 0.59; Zn -2.08 -1.31 2.33; O 2.87 -1.82 1.13"}}}, "+4": {"mean_from_its_crystal_eV": {"r²SCAN": -3.92, "r²SCAN+rVV10": -4.15, "PBEsol": -3.79}, "mean_from_the_free_atom_eV": {"r²SCAN": -7.14, "r²SCAN+rVV10": -7.6, "PBEsol": -8.34, "HSE06": -6.8, "DD-PBE0": -6.91}, "r²SCAN_lowest_sites": {"cell 1": {"from_its_crystal_eV": -3.53, "charge_correction_in_that_eV": 2.03, "film's_bonds_changed": {"broken": {"Ga–O": 2, "In–O": 3, "Zn–O": 7}, "made": {"Ga–O": 5, "In–O": 5, "Zn–O": 5}}, "neighbours_Å": "O 1.81, O 1.86, O 1.89, O 1.93, O 2.04, O 2.04", "guest's_Bader_charge_e": 1.98, "cell's_moment_μB": 3.0, "guest's_Hirshfeld_moment_μB": 2.77, "atoms_within_3.6_Å_of_the_guest_xyz": "O -0.54 1.09 1.35; O 0.50 -1.29 1.24; O 1.78 0.59 -0.26; O 0.50 -1.32 -1.32; O -0.53 1.60 -1.15; O -1.74 -1.06 0.19; Ga 2.53 -0.96 -1.08; Zn 1.32 2.00 -1.83; In -1.59 -1.93 -1.74; In 0.20 -0.11 3.06; Ga -1.09 -2.35 1.75; In -0.74 3.08 0.43; Zn -3.22 0.22 0.55; Zn -2.15 1.15 -2.23; Zn 0.72 -0.73 -3.18; O -1.25 -0.39 -3.15"}, "cell 2": {"from_its_crystal_eV": -3.73, "charge_correction_in_that_eV": 1.84, "film's_bonds_changed": {"broken": {"Zn–O": 6}, "made": {"Zn–O": 5}}, "neighbours_Å": "O 1.76, O 1.83, O 1.86, O 1.89, O 1.91", "guest's_Bader_charge_e": 1.94, "cell's_moment_μB": 3.0, "guest's_Hirshfeld_moment_μB": 2.68, "lowest_empty_level": {"over_the_film's_valence_edge_eV": 0.32, "share_on_the_guest": 0.52}, "atoms_within_3.6_Å_of_the_guest_xyz": "O -0.15 -0.18 -1.75; O -1.33 -0.09 1.25; O 1.28 0.25 1.33; O 0.31 -1.84 0.28; O -0.34 1.86 -0.24; In -1.39 1.94 1.71; In 0.71 -1.49 2.55; Zn -1.20 -2.74 -0.58; Zn 1.54 -0.44 -2.64; Zn 1.80 -2.48 -0.87; Zn -1.30 2.29 -1.90; O 2.95 -0.79 -1.25; Ga 1.19 3.10 0.03; Zn -1.91 -0.50 -2.71; In 3.30 0.47 0.46; O 2.67 2.15 -0.57; Ga -2.56 -1.41 1.92; O 0.45 2.96 1.96"}, "cell 3": {"from_its_crystal_eV": -4.49, "charge_correction_in_that_eV": 1.25, "film's_bonds_changed": {"broken": {"Ga–O": 5, "In–O": 7, "Zn–O": 8}, "made": {"Ga–O": 4, "In–O": 5, "Zn–O": 6}}, "neighbours_Å": "O 1.87, O 1.89, O 1.90, O 1.99, O 2.00, O 2.01", "guest's_Bader_charge_e": 2.0, "cell's_moment_μB": 3.0, "guest's_Hirshfeld_moment_μB": 2.8, "atoms_within_3.6_Å_of_the_guest_xyz": "O -0.90 1.00 -1.30; O -0.43 -1.54 -1.01; O 0.55 1.67 0.71; O 1.72 0.05 -0.98; O -1.72 -0.35 0.96; O 0.89 -1.13 1.41; Zn -2.43 -1.04 -0.74; Zn -1.14 2.72 -0.26; In 0.32 -2.99 0.31; In 2.89 -0.96 0.64; In 2.35 2.07 -0.52; Zn -0.12 -1.45 -2.96; Zn 0.60 2.17 2.56"}}}}, "charges_with_no_value": {"0": "In r²SCAN an electron lies in the film, away from the guest, in most or all of the cells.", "+1": "In r²SCAN an electron lies in the film, away from the guest, in most or all of the cells.", "+2": "In r²SCAN an electron lies in the film, away from the guest, in most or all of the cells."}, "run_times": ["the guest's starting places, by geometry alone, 3 runs: 7 s each on 4 vCPUs (AMD EPYC).", "relaxations with a learned potential, and not DFT, 30 runs (106 atoms): 4 to 21 s each on one shared H100.", "relaxations at each charge, in r²SCAN at the searches' cutoff, in our DFT code, 3 runs (106 atoms): 175 to 212 s each on one H100.", "relaxations at each charge, in r²SCAN at the searches' cutoff, in our DFT code, 10 runs (106 atoms): 203 to 776 s each on 4 vCPUs (AMD EPYC, AMD EPYC 9755).", "relaxations of the film with the guest taken out, in r²SCAN at the searches' cutoff, in our DFT code, 8 runs (105 atoms): 218 to 506 s each on 4 vCPUs (AMD EPYC, AMD EPYC 9755).", "single points in r²SCAN, with the search for lower states, in our DFT code, 8 runs (105 atoms): 79 to 137 s each on 8 vCPUs (AMD EPYC 9755).", "single points in r²SCAN, then r²SCAN+rVV10, then PBEsol, with the search for lower states, in our DFT code, 9 runs (105 to 106 atoms): 70 to 276 s each on 8 vCPUs (AMD EPYC, AMD EPYC 9755, Intel Xeon).", "single points in HSE06, then DD-PBE0, with the search for lower states, in our DFT code, 3 runs (105 atoms): 19 to 26 s each on one H200.", "single points in HSE06, then DD-PBE0, with the search for lower states, in our DFT code, 6 runs (106 atoms): 28 to 42 s each on one H100.", "the free atom in r²SCAN, in our DFT code (1 atoms): 28 s on 8 vCPUs (AMD EPYC).", "the free atom in r²SCAN+rVV10, in our DFT code (1 atoms): 37 s on 8 vCPUs (AMD EPYC).", "the free atom in PBEsol, in our DFT code (1 atoms): 21 s on 8 vCPUs (AMD EPYC).", "the free atom in HSE06, in our DFT code (1 atoms): 31 s on 8 vCPUs (AMD EPYC).", "the free atom in DD-PBE0, in our DFT code (1 atoms): 47 s on 8 vCPUs (AMD EPYC).", "the guest's own crystal, relaxed in r²SCAN, in our DFT code (2 atoms): 22 s on 8 vCPUs (AMD EPYC).", "the guest's own crystal, relaxed in r²SCAN+rVV10, in our DFT code (2 atoms): 30 s on 8 vCPUs (AMD EPYC).", "the guest's own crystal, relaxed in PBEsol, in our DFT code (2 atoms): 14 s on 8 vCPUs (AMD EPYC)."]}